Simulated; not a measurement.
{"formula": "ThCo5", "space_group": "P6/mmm", "property": "magnetocrystalline anisotropy and orbital moments", "method": {"name": "r²SCAN with spin–orbit coupling, by second variation with a local stand-in for r²SCAN's exchange–correlation kernel in the spins' response", "program": "dft", "known_error": "On 20 ferromagnetic metals in our tests, given their measured structures and orders, it had the measured easy direction for 15 and the anisotropy constant within a factor of two for 10, but another order can reverse its sign."}, "notes": ["Orbital moments are means over a site's atoms, within atomic spheres, in second variation, and positive where parallel to the atom's spin.", "The anisotropy field is 2K/M, the magnetic hardness is √(K/μ₀M²), and the bound on the energy product is for a coercivity as large as that field.", "With so heavy an element, second variation can be a third off a self-consistent result.", "The finest k-mesh has 17,280 points, with 58 empty bands and a smearing of 0.1 eV.", "The anisotropy is for 0 K, and includes the dipolar energy. We haven't tested the orbital moments against measurements.", "An element's sites are numbered as they come in the structure.", "The remaining notes are on the crystal's structure and ground state.", "A real form can lie above another if it is made at high pressure or temperature. DFT can also misrank two forms, as r²SCAN puts rutile above anatase, and hcp Co above bcc.", "r²SCAN puts the magnetic metals Cr, Fe and Co too low in energy beside many of their compounds, so one that has been made can seem unstable, most of all where that element is among its competing phases.", "r²SCAN can give a metal moments that are too large, or that the real one lacks, and can choose the wrong order."], "caution": "The crystal's structure or ground state is in some doubt; see the notes after the results.", "structure": {"cell": {"a": 4.953, "c": 3.992}, "sites": [["Th", "1a", 0, 0, 0], ["Co", "2c", "1/3", "2/3", 0], ["Co", "3g", 0.5, 0, 0.5]], "relaxed_in": "r²SCAN", "starting_structure": "a measured one from the Crystallography Open Database"}, "values": {"anisotropy_constant_MJ_per_m3": 4.19, "anisotropy_energy_meV_per_magnetic_atom": 0.44, "easy_axis": "c", "direction_is_clear_of_the_k_point_error": true, "anisotropy_field_T": 11, "magnetic_hardness_parameter": 2.39, "bound_on_the_energy_product_kJ_per_m3": 183, "spin_magnetisation_T": 0.96, "orbital_moments_μB": {"spins along c": {"Th": -0.046, "Co1": 0.147, "Co2": 0.134}, "spins along a": {"Th": -0.032, "Co1": 0.09, "Co2": 0.108}}}, "measured": ["Measured: magnetic anisotropy constant 2.6 MJ/m³ (298 K).", "Measured: saturation moment per atom 0.783 μB (0 K)."], "ground_state": {"method": "r²SCAN", "program": "dft", "energy_above_hull_meV_per_atom": 39, "magnetic_order": "ferromagnetic"}, "notes_on_the_results": {"notes": ["Spin–orbit coupling is added to the collinear state by second variation. In r²SCAN the spin moments within atomic spheres are Th −0.31, Co1 1.57, Co2 1.75 μB. The magnetic atoms are taken to be those of Co1 and Co2.", "The easy axis is c. Spins at right angles to it, along a, cost 0.44 meV per magnetic atom more, so K = 4.19 MJ/m³, to within about 0.93 from the k-points and their smearing.", "In meV per magnetic atom, the energy along a less that along c is made of +0.43 from spin–orbit coupling in second variation and +0.02 from the dipolar fields of every atom's moment (without a sample's shape). Half the change in each element's spin–orbit energy is Th −0.20, Co +0.50. That splits what two elements cause together equally between them, and would add up to the first part if second order were exact.", "The remaining notes are on the crystal's structure and ground state.", "Another structure of this formula, one built by analogy with a form of LaCo₅, in space group Imma, lies 20 meV per atom below the crystal."]}, "run_times": {"this_property": ["r²SCAN single point with force-theorem magnetic anisotropy (6 atoms, 640 k-points, spin-polarised): 67 s on 4 vCPUs (AMD EPYC).", "r²SCAN single point with force-theorem magnetic anisotropy, 2 runs (6 atoms, 640 k-points, spin-polarised): 36 s (5,120-point k-mesh for the non-self-consistent bands) and 89 s (17,280-point k-mesh for the non-self-consistent bands) on 16 vCPUs (AMD EPYC).", "pymatgen, Ewald sums of magnetic dipoles: 1 s on 4 vCPUs (AMD EPYC).", "Together these used 38 vCPU-minutes."]}}